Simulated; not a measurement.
{"formula": "NiPd3Cu6", "space_group": "P2_1/m", "property": "Bader charges", "method": {"name": "r²SCAN, with Bader's analysis of the density", "program": "our DFT code", "known_error": "In our tests on over 100 crystals, our DFT code's and VASP's mean charges of an element differed by 0.01 e in the median, and by about 0.3 e at most, in perchlorates, where our DFT code's match a calculation with all the electrons."}, "notes": ["Sites are numbered by element in the order of the structure's list, and are given only where an element's atoms differ by 0.05 e or more.", "A Bader charge is not an oxidation state: in a salt it's usually smaller, and in an alloy it also counts how the atoms share the space.", "Our own script averages the atoms' charges, and gives any maximum of the density on a bond between two like atoms of a non-metal or metalloid to those atoms.", "Electrons between the atoms, as in an electride, count as an atom's unless the density has a maximum there."], "structure": {"cell": {"a": 7.06, "b": 4.158, "c": 8.9, "beta": 107.88}, "sites": [["Ni", "2e", 0.0408, 0.25, 0.4189], ["Pd", "2e", 0.236, 0.25, 0.0046], ["Pd", "2e", 0.4452, 0.25, 0.6057], ["Pd", "2e", 0.6485, 0.25, 0.2182], ["Cu", "2e", 0.1245, 0.25, 0.7026], ["Cu", "2e", 0.3223, 0.25, 0.3069], ["Cu", "2e", 0.5469, 0.25, 0.9122], ["Cu", "2e", 0.7635, 0.25, 0.5273], ["Cu", "2e", 0.8442, 0.25, 0.8226], ["Cu", "2e", 0.956, 0.25, 0.1299]], "relaxed_in": "r²SCAN", "starting_structure": "a calculated one from the Alexandria database"}, "values": {"mean_charges_e": {"Ni": 0.0, "Pd": -0.3, "Cu": 0.15}, "charges_of_unlike_sites_e": {"Cu1": 0.13, "Cu2": 0.15, "Cu3": 0.21, "Cu4": 0.13, "Cu5": 0.12, "Cu6": 0.14}, "mean_basin_volumes_Å3": {"Ni": 11.4, "Pd": 15.5, "Cu": 11.0}}, "ground_state": {"method": "r²SCAN", "program": "our DFT code", "energy_above_hull_meV_per_atom": 39, "magnetic_order": "none"}, "run_times": {"this_property": ["Our DFT code, r²SCAN single point with Bader charges (20 atoms, 360 k-points): 53 s on 16 vCPUs (Intel Xeon)."]}}